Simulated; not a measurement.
{"formula": "SrRu(PO4)2", "space_group": "C2/m", "property": "lattice thermal conductivity", "of": {"temperature_K": 300}, "method": {"name": "harmonic phonons by finite displacements in r²SCAN", "program": "Our DFT code for the forces and phonopy 4.13 for the interpolation, with our own scripts for the force constants and sums", "known_error": "In our tests of r²SCAN, 11 of 136 crystals with a measured structure had an imaginary mode, and in 7 crystals whose lowest mode was at 20i to 73i cm⁻¹, VASP's lay within 9 cm⁻¹ of it."}, "notes": ["Its magnetic state has less symmetry than its space group, as has any distortion that comes with it, which can split modes, and where it makes two kinds of one named point, the softer is listed.", "Wavevectors q are in the reciprocal axes of the conventional cell.", "The remaining notes are on the crystal's structure and ground state.", "r²SCAN can choose the wrong magnetic order, or give one to a crystal that really has none."], "caution": "Some of these results are doubtful; see the notes after them.", "structure": {"cell": {"a": 7.968, "b": 5.23, "c": 7.409, "beta": 94.17}, "sites": [["Sr", "2a", 0, 0, 0], ["Ru", "2c", 0, 0, 0.5], ["P", "4i", 0.3694, 0, 0.7122], ["O", "4i", 0.242, 0, 0.5458], ["O", "4i", 0.3013, 0, 0.8964], ["O", "8j", 0.019, 0.2568, 0.3015]], "relaxed_in": "r²SCAN", "starting_structure": "a calculated one, made by putting other elements into a structure from the Materials Project or the Crystallography Open Database and relaxing it with the learned potential PET-OMat"}, "values": {"conductivity_W_per_m_K": null}, "ground_state": {"method": "r²SCAN", "program": "our DFT code", "energy_above_hull_meV_per_atom": 5, "magnetic_order": "antiferromagnetic"}, "notes_on_the_results": {"notes": ["No conductivity was calculated, since the Boltzmann equation needs every phonon to be real.", "There are imaginary modes at 2 of the 8 wavevectors that were calculated. The lowest calculated mode is 45i cm⁻¹ at q = (1, 0, 1/2). It has 71% of its kinetic energy on Sr and 28% on O, and moves the atoms mostly along b. Sr moves furthest. So the crystal would distort at 0 K, unless zero-point motion prevents it. Heat can make such a structure stable, which harmonic phonons can't show.", "The remaining notes are on the crystal's structure and ground state.", "Without a U, the gap in r²SCAN of a compound with moments on an open d shell can be several times too narrow.", "The ground state leaves out spin–orbit coupling, which is strong on Ru, and can change or remove the moments, and with them the order and any gap."]}, "run_times": {"this_property": ["Our DFT code, r²SCAN single point, 178 runs (spin-polarised): from 23 s (24 atoms, 240 k-points) to 4.7 min (48 atoms, 120 k-points) on 16 vCPUs, summing to 6.0 h.", "Our DFT code, PBEsol+U single point, 3 runs (24 atoms, spin-polarised): from 9 s (36 k-points) to 25 s (128 k-points) on 16 vCPUs (Intel Xeon), summing to 45 s.", "Our DFT code, PBEsol+U single point, 2 runs (24 atoms, 16 k-points, spin-polarised, light settings): 13 to 15 s each on 4 vCPUs (Intel Xeon).", "Our DFT code, PBEsol+U search for the lowest filling of the orbitals, 2 runs (24 atoms, 12 k-points, spin-polarised, light settings): 12 to 76 s each on 4 vCPUs (Intel Xeon).", "Our DFT code, PBEsol+U relaxation (24 atoms, 36 k-points, spin-polarised, 8 steps): 32 s on 16 vCPUs (Intel Xeon).", "Our DFT code, PBEsol+U single point with band energies, 3 runs (24 atoms, 128 k-points, spin-polarised): from 39 s (bands at 30 k-points) to 75 s (bands at 134 k-points) on 16 vCPUs (Intel Xeon), summing to 2.7 min.", "Our DFT code, PBEsol+U DFPT permittivity and Born charges with their ground state (24 atoms, 60 k-points, further k-points of its own for the field's response, spin-polarised): 58 s on 16 vCPUs (Intel Xeon).", "phonopy, phonon spectrum and thermal properties from given force constants (12 atoms): 7 s on 4 vCPUs (AMD EPYC).", "phonopy, phonon density of states from given force constants (12 atoms): 3 s on 4 vCPUs (AMD EPYC).", "Together these used 97 vCPU-hours."]}}